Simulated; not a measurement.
{"stack_from_the_bottom_up": "IrAl(110) | Si-terminated NiSi2(111)", "subject": "The electrical resistance and the adhesion of a clean, sharp join of two conductors, as at the floor of a via in a chip's wiring.", "series": ["Sharp joins with IrAl(110) (what changes is the other conductor, and with it the match of the lattices)", "Sharp joins with Si-terminated NiSi2(111) (what changes is the other conductor, and with it the match of the lattices)"], "method": {"structure": "Plane-wave PAW r²SCAN in our DFT code, at 0 K, with a smooth cutoff centred on 570 eV and no spin–orbit coupling. The slab has 176 atoms and 101 Å², with vacuum beyond it and a dipole correction. Its crystals share one plane lattice, at which each bulk was relaxed along the normal. Each lead's outer planes keep that bulk's spacing, and the upper ones move as one block. The rest was relaxed with 8 k-points in the plane and 0.2 eV of Gaussian smearing, without spin.", "search": "The learned potentials PET-MAD-XS and PET-MAD proposed forms, in 360 relaxations and short anneals. Those varied each crystal's translation and twin, and the number of each lead's atoms at its face (by whole formula units), which come from or go to its bulk. 2 of 2 independent searches ended within 0.01 J/m² of PET-MAD's lowest. r²SCAN relaxed 8 forms, and the lowest that kept both leads' crystals whole is given. The faces, their terminations and orientation, and the repeat were chosen, and not searched. The interfaces were kept sharp, so mixing and reaction weren't tried.", "resistance": "Landauer transmission at zero bias between two semi-infinite perfect crystals, from plane-wave PAW DFT in our DFT code, in r²SCAN, PBEsol, LAK (the meta-GGA of Lebeda, Aschebrock and Kümmel) and PBEsol+SOC (with spin–orbit coupling), all on one structure. The junction's potential comes from a slab of 328 atoms, with about 15 Å or more of each crystal, k-points that span 38 Å or more, a Gaussian smearing of 0.1 eV and no search for lower electronic states. Each crystal's potential comes from a bulk run of its own. The plane waves fade out smoothly around 570 eV in r²SCAN, 360 eV in PBEsol, 570 eV in LAK and 360 eV in PBEsol+SOC. The conductance per area, G, is averaged over the electrons' energies at 300 K, with the atoms at rest, and is summed over 52 inequivalent k-points in r²SCAN, on a fixed mesh of 10×10. With G₁ and G₂ the perfect crystals' ballistic conductances, the specific resistance is 1/G − (1/G₁ + 1/G₂)/2, a formula that takes the arriving electrons' directions to be randomised. 1 fΩ m² is 10⁻¹⁵ Ω m².", "adhesion": "The work of adhesion parts two materials. A bare lead is left with a perfect, pure face, for which any atoms come from or go to its bulk. Each half keeps the stack's plane lattice, and was shaken and relaxed by r²SCAN, with no search for reconstructions. The energies are single points with 18 k-points and 0.15 eV of smearing, extrapolated to none, each with a search for lower electronic states, which tries other magnetic orders in r²SCAN only. PBEsol and RPBE use r²SCAN's structures, scaled evenly to their own mean volume of the two leads."}, "checks_and_errors": {"resistance": "This method missed its lab check. On sharp joins of 27 pairs of elemental metals, the main method differed from the resistances measured in cold, mostly sputtered multilayers by a factor of 1.8 on average, with 16 too high, and several off by over threefold. A magnet counted by a quarter of the sum of its two spins' resistances. Without the 4 pairs that mix most in those samples the mean factor was 1.6. Where two pairs' measurements differ by over 75%, it ordered them rightly 83% of the time. Through a layer of h-BN it was many orders of magnitude under the one measurement, whose transferred sheet may not have been in clean contact. We found no usable measurement for a conducting liner, a residue or a compound's join. As a second code, SIESTA with TBtrans repeated 88 of our smaller junctions in PBEsol, on the same structures and by the same formula. Of those, 53 had a liner or residue, and 81 were drawn at random. It gave no result on 2 more. It hadn't finished 2 more. Our DFT code's whole resistance differed from SIESTA's by a median 1.9%, and by at most 17%.", "adhesion": "Works of adhesion missed our lab check, on 12 similar pairs, nearly all with Cu. Clean cells at 0 K differed from the measurements, most of which were made hot, by 99% of their size on average (10 too high).", "our_tests_of_these_stacks": "In 12 stacks, longer leads with refined k-points moved the resistance by under 4%, but by 9% through graphene. In eight, denser k-points moved the work by under 1%. Relaxing 4 Å more of each lead moved the work by up to 3%, and the resistance by up to 4% in six joins and by 5, 9 and 21% through three crystalline films. In 12 joins drawn at random, a search of twice the effort from another seed found a form over 0.01 J/m² lower once, by 0.02 J/m². Another orientation can change both values far more. ", "limits": "A real join is often rough, mixed or contaminated. A small repeat has no widely spaced misfit dislocations, and fixes the crystals' orientation and strain."}, "layers_in_r²SCAN": {"lower IrAl": {"crystal": "CsCl type", "surface_cells": 8, "principal_strains_in_the_plane_percent": [1.1, -1.6], "strain_along_the_normal_percent": 0.2}, "upper NiSi2": {"crystal": "fluorite", "surface_cells": 8, "principal_strains_in_the_plane_percent": [1.6, -1.1], "strain_along_the_normal_percent": -0.2, "least_angle_between_its_closest_rows_and_those_of_the_crystal_below_deg": 9}, "atoms_added_to_the_lower_and_the_upper_lead's_perfect_face": [0, 0]}, "resistance": {"by_method": {"r²SCAN": {"specific_resistance_fOhm_m2": 6.15, "conductance_per_fOhm_m2": 0.1156, "perfect_crystal's_ballistic_conductance_per_fOhm_m2": {"lower IrAl": 0.31, "upper NiSi2": 0.564}, "percent_of_channels_reflected": {"lower IrAl": 62.7, "upper NiSi2": 79.5}, "percent_that_must_reflect_for_want_of_a_channel_at_the_same_wavevector_of_this_cell": {"lower IrAl": 2.0, "upper NiSi2": 46.0}, "change_in_the_resistance_on_every_other_k_point_percent": -0.7}, "PBEsol": {"specific_resistance_fOhm_m2": 5.46, "conductance_per_fOhm_m2": 0.1277, "perfect_crystal's_ballistic_conductance_per_fOhm_m2": {"lower IrAl": 0.325, "upper NiSi2": 0.601}, "percent_of_channels_reflected": {"lower IrAl": 60.7, "upper NiSi2": 78.7}, "percent_that_must_reflect_for_want_of_a_channel_at_the_same_wavevector_of_this_cell": {"lower IrAl": 2.0, "upper NiSi2": 47.0}, "change_in_the_resistance_on_every_other_k_point_percent": -2.6}, "LAK": {"specific_resistance_fOhm_m2": 7.39, "conductance_per_fOhm_m2": 0.09939, "perfect_crystal's_ballistic_conductance_per_fOhm_m2": {"lower IrAl": 0.286, "upper NiSi2": 0.543}, "percent_of_channels_reflected": {"lower IrAl": 65.3, "upper NiSi2": 81.7}, "percent_that_must_reflect_for_want_of_a_channel_at_the_same_wavevector_of_this_cell": {"lower IrAl": 2.0, "upper NiSi2": 48.0}, "change_in_the_resistance_on_every_other_k_point_percent": 3.4}, "PBEsol+SOC": {"specific_resistance_fOhm_m2": 5.85, "conductance_per_fOhm_m2": 0.1203, "perfect_crystal's_ballistic_conductance_per_fOhm_m2": {"lower IrAl": 0.307, "upper NiSi2": 0.598}, "percent_of_channels_reflected": {"lower IrAl": 60.8, "upper NiSi2": 79.9}, "percent_that_must_reflect_for_want_of_a_channel_at_the_same_wavevector_of_this_cell": {"lower IrAl": 2.0, "upper NiSi2": 50.0}, "change_in_the_resistance_on_every_other_k_point_percent": -4.5}}, "range_across_methods_as_percent_of_their_mean": 31.1, "what_it_adds_to_a_via_of_10_by_10_nm_in_r²SCAN_ohm": 61.5, "specific_resistance_if_the_join_scattered_every_electron_at_random_from_r²SCAN's_leads_fOhm_m2": 2.5}, "adhesion": {"lower IrAl | upper NiSi2": {"work_of_adhesion_J_m2": {"r²SCAN": 2.28, "PBEsol": 2.47, "RPBE": 1.82}, "work_functions_of_the_parted_faces_in_r²SCAN_eV": {"lower half": 5.11, "upper half": 4.65}}}, "with_copper_for_comparison": {"Cu(111) | IrAl(110)": {"specific_resistance_fOhm_m2": {"r²SCAN": 5.2, "PBEsol": 4.75, "LAK": 6.27, "PBEsol+SOC": 5.09}, "work_of_adhesion_J_m2": {"r²SCAN": 3.13, "PBEsol": 3.31, "RPBE": 2.43}}}, "bonds_and_charges_in_r²SCAN": {"lower IrAl | upper NiSi2": {"spacing_of_the_two_first_layers_A": 2.11, "their_ranges_of_heights_A": [0.34, 0.21], "pairs_of_the_two_materials": {"Al-Si": {"shortest_A": 2.41, "within_2.78_A": {"per_nm2": 6.9, "mean_A": 2.58}}, "Al-Ni": {"shortest_A": 2.8, "within_3.01_A": {"per_nm2": 1.0, "mean_A": 2.8}}, "Ir-Si": {"shortest_A": 2.32, "within_3.02_A": {"per_nm2": 8.9, "mean_A": 2.48}}, "Ir-Ni": {"shortest_A": 2.8, "within_3.25_A": {"per_nm2": 5.9, "mean_A": 3.0}}}, "atoms_at_the_interface": {"lower IrAl": {"Al": {"atoms": 8, "mean_bader_charge_e": 2.2}, "Ir": {"atoms": 8, "mean_bader_charge_e": -2.29}}, "upper NiSi2": {"Si": {"atoms": 8, "mean_bader_charge_e": 0.4}}}}, "the leads' deeper relaxed planes": {"lower IrAl": {"Al": {"atoms": 16, "mean_bader_charge_e": 2.32}, "Ir": {"atoms": 16, "mean_bader_charge_e": -2.29}}, "upper NiSi2": {"Si": {"atoms": 24, "mean_bader_charge_e": 0.5}, "Ni": {"atoms": 8, "mean_bader_charge_e": -0.97}}}, "net_bader_charge_e_per_nm2": {"lower IrAl": -0.5, "upper NiSi2": 0.5}}, "structure": {"about": "The relaxed slab. Its first 32 atoms and its next 48 are perfect crystal, which the lower and the upper lead continue.", "cell_A": [[10.0026, 0.0, 0.0], [-1.6224, 10.0925, 0.0], [0.0, 0.0, 36.0]], "atoms_A": [["Al", 6.894, 3.785, 8.62], ["Al", -1.217, 7.569, 8.62], ["Al", 2.298, 1.262, 8.62], ["Al", 4.19, 5.046, 8.62], ["Al", 6.082, 8.831, 8.62], ["Al", -0.406, 2.523, 8.62], ["Al", 1.487, 6.308, 8.62], ["Al", 5.001, 0.0, 8.62], ["Ir", 4.596, 2.523, 8.62], ["Ir", 6.488, 6.308, 8.62], ["Ir", 0.0, 0.0, 8.62], ["Ir", 1.892, 3.785, 8.62], ["Ir", 3.785, 7.569, 8.62], ["Ir", 7.299, 1.262, 8.62], ["Ir", -0.811, 5.046, 8.62], ["Ir", 1.081, 8.831, 8.62], ["Al", 5.947, 1.892, 6.5], ["Al", 7.84, 5.677, 6.5], ["Al", -0.271, 9.462, 6.5], ["Al", 3.244, 3.154, 6.5], ["Al", 5.136, 6.939, 6.5], ["Al", 8.651, 0.631, 6.5], ["Al", 0.541, 4.415, 6.5], ["Al", 2.433, 8.2, 6.5], ["Ir", 3.65, 0.631, 6.5], ["Ir", 5.542, 4.415, 6.5], ["Ir", 7.434, 8.2, 6.5], ["Ir", 0.946, 1.892, 6.5], ["Ir", 2.838, 5.677, 6.5], ["Ir", 4.731, 9.462, 6.5], ["Ir", 8.245, 3.154, 6.5], ["Ir", 0.135, 6.939, 6.5], ["Si", 2.982, 1.19, 23.238], ["Si", 7.814, 10.021, 23.238], ["Si", 4.266, 8.759, 23.238], ["Si", 0.717, 7.498, 23.238], ["Si", 7.172, 6.236, 23.238], ["Si", 3.624, 4.974, 23.238], ["Si", 0.075, 3.713, 23.238], ["Si", 6.53, 2.451, 23.238], ["Ni", 2.109, 9.2, 24.011], ["Ni", 8.564, 7.938, 24.011], ["Ni", 5.015, 6.677, 24.011], ["Ni", 1.467, 5.415, 24.011], ["Ni", 7.922, 4.154, 24.011], ["Ni", 4.373, 2.892, 24.011], ["Ni", 0.825, 1.631, 24.011], ["Ni", 7.28, 0.369, 24.011], ["Si", -0.047, 9.641, 24.784], ["Si", 6.407, 8.379, 24.784], ["Si", 2.859, 7.118, 24.784], ["Si", -0.689, 5.856, 24.784], ["Si", 5.765, 4.594, 24.784], ["Si", 2.217, 3.333, 24.784], ["Si", 8.671, 2.071, 24.784], ["Si", 5.123, 0.81, 24.784], ["Si", 4.367, 2.919, 26.341], ["Si", 0.819, 1.657, 26.341], ["Si", 7.273, 0.396, 26.341], ["Si", 2.103, 9.227, 26.341], ["Si", 8.557, 7.965, 26.341], ["Si", 5.009, 6.704, 26.341], ["Si", 1.461, 5.442, 26.341], ["Si", 7.915, 4.181, 26.341], ["Ni", 5.117, 0.837, 27.115], ["Ni", -0.054, 9.668, 27.115], ["Ni", 6.401, 8.406, 27.115], ["Ni", 2.852, 7.144, 27.115], ["Ni", -0.696, 5.883, 27.115], ["Ni", 5.759, 4.621, 27.115], ["Ni", 2.211, 3.36, 27.115], ["Ni", 8.665, 2.098, 27.115], ["Si", 2.96, 1.277, 27.888], ["Si", 9.415, 0.016, 27.888], ["Si", 4.244, 8.847, 27.888], ["Si", 0.696, 7.585, 27.888], ["Si", 7.15, 6.324, 27.888], ["Si", 3.602, 5.062, 27.888], ["Si", 0.054, 3.8, 27.888], ["Si", 6.509, 2.539, 27.888], ["Al", -0.209, 9.48, 15.188], ["Al", 3.106, 3.161, 15.022], ["Al", 5.164, 7.021, 14.855], ["Al", 8.716, 0.659, 14.956], ["Al", 0.464, 4.369, 14.913], ["Al", 2.501, 8.158, 14.95], ["Al", 5.966, 1.885, 14.972], ["Al", 7.811, 5.68, 14.948], ["Ir", 7.464, 8.213, 14.963], ["Ir", 0.956, 1.87, 14.88], ["Ir", 2.74, 5.721, 15.028], ["Ir", 4.848, 9.505, 14.879], ["Ir", 8.189, 3.155, 14.975], ["Ir", 0.036, 6.895, 14.999], ["Ir", 3.761, 0.561, 15.033], ["Ir", 5.45, 4.409, 15.199], ["Al", -1.211, 7.559, 12.896], ["Al", 2.338, 1.236, 12.896], ["Al", 4.174, 5.044, 12.945], ["Al", 6.11, 8.848, 12.822], ["Al", 9.58, 2.51, 12.828], ["Al", 1.468, 6.298, 12.895], ["Al", 5.008, 0.011, 12.878], ["Al", 6.854, 3.787, 12.913], ["Ir", 6.47, 6.287, 12.837], ["Ir", -1.605, 10.07, 12.815], ["Ir", 1.885, 3.78, 12.823], ["Ir", 3.786, 7.573, 12.818], ["Ir", 7.316, 1.293, 12.8], ["Ir", 9.164, 5.021, 12.811], ["Ir", 1.079, 8.82, 12.881], ["Ir", 4.588, 2.542, 12.893], ["Al", 7.833, 5.669, 10.707], ["Al", -0.265, 9.457, 10.724], ["Al", 3.248, 3.158, 10.723], ["Al", 5.128, 6.934, 10.707], ["Al", 8.662, 0.628, 10.715], ["Al", 0.539, 4.415, 10.71], ["Al", 2.423, 8.2, 10.724], ["Al", 5.945, 1.899, 10.725], ["Ir", 5.529, 4.411, 10.761], ["Ir", 7.436, 8.184, 10.737], ["Ir", 0.96, 1.888, 10.737], ["Ir", 2.834, 5.676, 10.753], ["Ir", 4.726, 9.463, 10.736], ["Ir", 8.241, 3.158, 10.721], ["Ir", 0.134, 6.942, 10.754], ["Ir", 3.655, 0.635, 10.759], ["Si", 8.706, 7.836, 16.957], ["Si", 5.015, 6.358, 17.172], ["Si", 1.587, 5.325, 17.09], ["Si", 7.946, 4.003, 17.136], ["Si", 4.442, 2.86, 17.095], ["Si", 0.876, 1.498, 17.165], ["Si", 7.192, 0.113, 17.052], ["Si", 2.008, 9.265, 17.128], ["Ni", -0.607, 5.732, 17.734], ["Ni", 5.837, 4.449, 17.967], ["Ni", 2.281, 3.23, 17.932], ["Ni", 8.637, 1.859, 17.734], ["Ni", 5.095, 0.77, 17.816], ["Ni", -0.076, 9.509, 17.987], ["Ni", 6.446, 8.155, 17.739], ["Ni", 2.877, 7.061, 17.77], ["Si", 7.257, 6.171, 18.536], ["Si", 3.629, 4.931, 18.635], ["Si", 0.083, 3.614, 18.494], ["Si", 6.541, 2.36, 18.572], ["Si", 2.958, 1.148, 18.63], ["Si", 7.774, 9.912, 18.52], ["Si", 4.261, 8.716, 18.498], ["Si", 0.734, 7.431, 18.558], ["Si", -0.035, 9.555, 20.22], ["Si", 6.436, 8.261, 20.057], ["Si", 2.883, 7.045, 20.101], ["Si", -0.64, 5.774, 20.073], ["Si", 5.797, 4.505, 20.203], ["Si", 2.248, 3.247, 20.193], ["Si", 8.674, 1.962, 20.077], ["Si", 5.136, 0.735, 20.126], ["Ni", 0.743, 7.446, 20.918], ["Ni", 7.213, 6.209, 20.895], ["Ni", 3.636, 4.974, 20.937], ["Ni", 0.065, 3.673, 20.86], ["Ni", 6.541, 2.412, 20.914], ["Ni", 2.997, 1.163, 20.956], ["Ni", 7.782, 9.991, 20.892], ["Ni", 4.284, 8.738, 20.863], ["Si", 8.578, 7.911, 21.678], ["Si", 5.043, 6.665, 21.675], ["Si", 1.466, 5.373, 21.684], ["Si", 7.939, 4.118, 21.681], ["Si", 4.387, 2.867, 21.693], ["Si", 0.816, 1.593, 21.673], ["Si", 7.278, 0.335, 21.692], ["Si", 2.128, 9.158, 21.682]]}, "run_times": ["r²SCAN relaxation of a bulk crystal, in our DFT code, 2 runs (2 to 3 atoms): 7 to 9 s each on 16 vCPUs (AMD EPYC, Intel Xeon 6975P-C).", "r²SCAN relaxation of the bulk crystals on their common plane lattice, in our DFT code (3 atoms): 100 s on 16 vCPUs (Intel Xeon).", "search for the stack's forms with the learned potentials PET-MAD-XS and PET-MAD, 2 runs (176 atoms): 841 to 913 s each on 16 vCPUs (Intel Xeon).", "r²SCAN relaxation of the stack, in our DFT code, 8 runs (173 to 179 atoms): 200 to 2,177 s each on 32 vCPUs (AMD EPYC, Intel Xeon).", "r²SCAN single point of a strained bulk crystal, in our DFT code, 2 runs (2 to 3 atoms): 92 to 175 s each on 16 vCPUs (AMD EPYC 9755, Intel Xeon).", "r²SCAN single point, in our DFT code (176 atoms): 2,795 s on 32 vCPUs (AMD EPYC 9755).", "r²SCAN relaxation of one of the parted halves, in our DFT code, 2 runs (80 to 96 atoms): 149 to 161 s each on 16 vCPUs (Intel Xeon).", "r²SCAN single point, in our DFT code, 2 runs (80 to 96 atoms): 1,542 to 1,697 s each on 16 vCPUs (Intel Xeon).", "PBEsol relaxation of a bulk crystal, in our DFT code, 2 runs (2 to 3 atoms): 7 to 21 s each on 16 vCPUs (AMD EPYC, Intel Xeon).", "PBEsol single point, in our DFT code, 2 runs (80 to 96 atoms): 648 to 1,249 s each on 16 vCPUs (AMD EPYC, Intel Xeon).", "RPBE relaxation of a bulk crystal, in our DFT code, 2 runs (2 to 3 atoms): 9 to 15 s each on 16 vCPUs (AMD EPYC, Intel Xeon).", "RPBE single point, in our DFT code, 2 runs (80 to 96 atoms): 674 to 762 s each on 16 vCPUs (Intel Xeon).", "PBEsol single point, in our DFT code (176 atoms): 963 s on 32 vCPUs (Intel Xeon).", "RPBE single point, in our DFT code (176 atoms): 2,106 s on 32 vCPUs (Intel Xeon).", "r²SCAN transmission in our DFT code (328 atoms): 172 s on one H100.", "PBEsol transmission in our DFT code (328 atoms): 100 s on one H100.", "LAK transmission in our DFT code (328 atoms): 178 s on one H100.", "PBEsol+SOC transmission in our DFT code (328 atoms): 794 s on one H100."]}